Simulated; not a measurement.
{"formula": "C17H16Cl2N2", "space_group": "P-1", "property": "Bader charges", "method": {"name": "r²SCAN+rVV10, with Bader's analysis of the density", "program": "our DFT code", "known_error": "In our tests on over 100 crystals, our DFT code's and VASP's mean charges of an element differed by 0.01 e in the median, and by about 0.3 e at most, in perchlorates, where our DFT code's match a calculation with all the electrons."}, "notes": ["Sites are numbered by element in the order of the structure's list, and are given only where an element's atoms differ by 0.05 e or more.", "A Bader charge is not an oxidation state: in a salt it's usually smaller, and in an alloy it also counts how the atoms share the space.", "Our own script averages the atoms' charges, and gives any maximum of the density on a bond between two like atoms of a non-metal or metalloid to those atoms.", "The remaining notes are on the crystal's structure and ground state.", "In a crystal of molecules, the gap in r²SCAN+rVV10 was typically 35 to 45% narrower than by G₀W₀ in our tests."], "values": {"mean_charges_e": {"C": 0.13, "H": 0.05, "N": -1.25, "Cl": -0.25}, "charges_of_unlike_sites_e": {"C1": 0.03, "C2": 0.01, "C3": -0.02, "C4": -0.01, "C5": -0.05, "C6": 0.01, "C7": 0.02, "C8": 0.0, "C9": -0.01, "C10": -0.04, "C11": 0.75, "C12": 0.01, "C13": -0.02, "C14": 0.74, "C15": 0.36, "C16": -0.03, "C17": 0.39, "H1": 0.13, "H2": 0.08, "H3": 0.07, "H4": 0.07, "H5": 0.09, "H6": 0.04, "H7": 0.02, "H8": 0.02, "H9": 0.07, "H10": 0.0, "H11": 0.07, "H12": 0.01, "H13": 0.03, "H14": 0.08, "H15": 0.04, "H16": 0.04}, "mean_basin_volumes_Å3": {"C": 10.2, "H": 6.5, "N": 16.2, "Cl": 31.0}}, "structure": {"cell": {"a": 7.412, "b": 9.137, "c": 11.779, "alpha": 81.77, "beta": 71.97, "gamma": 82.69}, "sites": [["C", "2i", -0.0134, 0.172, 0.3658], ["C", "2i", 0.0626, 0.7246, 0.5511], ["C", "2i", 0.063, 0.2913, 0.5113], ["C", "2i", 0.0763, 0.7194, 0.1331], ["C", "2i", 0.1194, 0.8643, 0.0906], ["C", "2i", 0.1619, 0.0893, 0.34], ["C", "2i", 0.1837, 0.6061, 0.0684], ["C", "2i", 0.2397, 0.2074, 0.4886], ["C", "2i", 0.2669, 0.8969, 0.9857], ["C", "2i", 0.2884, 0.1095, 0.4007], ["C", "2i", 0.3006, 0.0524, 0.945], ["C", "2i", 0.3333, 0.6347, 0.9643], ["C", "2i", 0.3748, 0.78, 0.9236], ["C", "2i", 0.3778, 0.2214, 0.5512], ["C", "2i", 0.4391, 0.2544, 0.8224], ["C", "2i", 0.4542, 0.5323, 0.3326], ["C", "2i", 0.497, 0.307, 0.6885], ["H", "2i", 0.0405, 0.3047, 0.7863], ["H", "2i", 0.0269, 0.3708, 0.5767], ["H", "2i", 0.0348, 0.9543, 0.1391], ["H", "2i", 0.1967, 0.6567, 0.5376], ["H", "2i", 0.2018, 0.0122, 0.2726], ["H", "2i", 0.212, 0.1317, 1.0062], ["H", "2i", 0.3086, 0.3196, 0.8691], ["H", "2i", 0.3408, 0.5201, 0.2942], ["H", "2i", 0.4158, 0.5439, 0.9166], ["H", "2i", 0.3763, 0.7649, 0.3546], ["H", "2i", 0.428, 0.0485, 0.378], ["H", "2i", 0.4066, 0.4947, 0.4284], ["H", "2i", 0.4204, 0.5406, 0.7082], ["H", "2i", 0.4914, 0.8041, 0.8431], ["H", "2i", 0.4466, 0.7229, 0.1435], ["H", "2i", 0.5185, 0.1619, 0.5158], ["N", "2i", 0.3426, 0.2982, 0.6388], ["N", "2i", 0.4205, 0.0961, 0.8463], ["Cl", "2i", 0.1293, 0.4246, 0.1202], ["Cl", "2i", 0.1735, 0.8494, 0.7101]], "relaxed_in": "r²SCAN+rVV10", "starting_structure": "a measured one from the Crystallography Open Database"}, "ground_state": {"method": "r²SCAN+rVV10", "program": "our DFT code", "energy_above_hull_meV_per_atom": 267, "magnetic_order": "none"}, "notes_on_the_results": {"notes": ["The remaining notes are on the crystal's structure and ground state.", "Its volume ends 7% smaller than in the measured structure from which it began. The calculation leaves out thermal and zero-point expansion."]}, "run_times": {"this_property": ["Our DFT code, r²SCAN+rVV10 single point with Bader charges (74 atoms, 60 k-points): 38 s on 16 vCPUs (AMD EPYC)."]}}